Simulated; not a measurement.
{"material": "AlN with Y on 16.7% of the cation sites, with the dopants confined to every second basal plane, stress-free", "series": ["AlN with 8 Y on cation sites, in a cell of 48 formula units, stress-free: the dopants' arrangement changes", "AlN with 8 X on cation sites, in a cell of 48 formula units, with the dopants confined to every second basal plane, stress-free: the element X changes", "AlN with n Y on cation sites, in a cell of 48 formula units, with the dopants confined to every second basal plane, stress-free: the number n changes"], "method": "Plane-wave PAW DFT in our DFT code, with static nuclei, in a neutral periodic cell of 48 formula units, Al40Y8N48. Structures were searched with the learned potential PET-MAD, which also proposed the steps, and relaxed on r²SCAN+rVV10's forces at the k-point (¼, ¼, ¼). Values in r²SCAN, PBEsol and LDA are each relaxed again in that functional, on its own lattice, and HSE06's are single points on the r²SCAN+rVV10 structures. Energies, gaps and charges are taken on four k-points that include Γ, after a search for lower electronic states, which also tries spin in the main method, and in the others if the gap is narrow. A gap is between the last filled and the first empty level there, a defect's included. The smooth cutoff is centred at 570 eV, or 510 eV in HSE06. The cell's size and c/a are free, and it keeps its hexagonal shape. VASP 6.6.1 repeated the r²SCAN+rVV10 points at (¼, ¼, ¼) and 600 eV. Coordinations are Hoppe's effective ones, with their weighted bond lengths. The dopants' and vacancies' sites aren't searched again in the reversed state, so it can differ in energy. Uniform reversal is a climbing elastic band on which the columns of atoms along c are held in step. The atoms are otherwise free. A barrier is its top over the starting state. That top wasn't tested for a second unstable direction, so a lower way may lie beside it. The polarisation is half the charge that a reversal moves along c, by Berry phases. Those phases, and the images' and the reversed state's energies, are at (¼, ¼, ¼). The steepest slope is the field along c at which the band's own path would run downhill throughout. Nothing is relaxed in a field, so it only estimates the intrinsic coercive field. Real films switch by nuclei and moving walls, at lower fields. The free path holds no atoms, and its barrier depends on the cell's size. It was searched with PET-MAD, on which its way between the saddles rests. The other methods have only the saddle that is highest in the main one.", "known_errors": ["The checks against measurements give mean differences, for r²SCAN+rVV10 unless another method is named. Our marks were set beforehand. A value's is in brackets, and changes between compositions or stresses have to be within 50% of their size, with 80% going the right way.", "The polarisation, against the remanent one of AlScN, AlBN, AlYN, AlGdN, GaScN and ZnMgO films: 7% off on 15 values (mark 10%); the changes are 37% off; 6 of 6 go the right way. This met our marks.", "The steepest slope of a uniform reversal's energy against its polarisation, in stress-free cells, against alloy films' coercive fields: 4.0 times as large on 9 values (mark 50%). This missed our marks. In clamped AlScN it's 6 times. Films switch by nuclei and moving walls.", "That slope's relative changes, against those of coercive fields: the changes are 39% off; 12 of 14 go the right way. This met our marks.", "Barriers have no measured values. Other dopants weren't checked, nor the effects of vacancies.", "VASP's r²SCAN+rVV10 differs by 1% on 6 barriers (of 228 meV per formula unit on average).", "In undoped crystals, on 24 barriers (of 409 meV per formula unit on average), the differences from the RPA are 3% for r²SCAN+rVV10, 4% for r²SCAN, 8% for PBEsol, 4% for LDA and 2% for HSE06.", "The free path is searched twice, the second time harder, and the lower sound one is kept. ", "Our DFT code warns that the Berry phases' mesh is coarse, but 2×2×4 k-points changed 7 polarisations by 0.2% at most.", "Another quasi-random arrangement of the dopants changed 12 uniform barriers by 4% on average, and 19 meV per formula unit at most."], "starting_state": {"r²SCAN+rVV10": {"a_A": 3.223, "c_A": 5.1, "c_over_a": 1.583, "mean_u": 0.3846, "least_and_most_buckling_of_a_column_A": [0.24, 0.71], "volume_per_cation_site_A3": 22.94, "by_element": {"Al": {"coordination": 4.0, "bond_A": 1.911, "bader_charge_e": 2.49}, "Y": {"coordination": 4.0, "bond_A": 2.183, "bader_charge_e": 1.95}, "N": {"coordination": 3.7, "bond_A": 1.927, "bader_charge_e": -2.4}}}, "gap_eV": {"r²SCAN+rVV10": 3.51, "HSE06": 4.26}}, "uniform_reversal": {"by the layered hexagonal structure": {"motion": "Each buckled layer flattens, and buckles the other way.", "barrier_meV_per_formula_unit": {"r²SCAN+rVV10": 263.2, "r²SCAN": 272.0, "PBEsol": 214.1, "LDA": 216.8, "HSE06": 253.1, "r²SCAN+rVV10 in VASP": 262.2}, "polarisation_uC_per_cm2": {"r²SCAN+rVV10": 121.6, "r²SCAN": 121.4, "PBEsol": 120.3, "LDA": 122.1}, "steepest_slope_as_a_field_there_and_back_MV_per_cm": {"r²SCAN+rVV10": [30.5, 30.5], "r²SCAN": [31.8, 31.8], "PBEsol": [25.4, 25.5], "LDA": [26.1, 26.1]}, "reversed_state's_energy_meV_per_formula_unit": {"r²SCAN+rVV10": -0.1, "r²SCAN": -0.1, "PBEsol": -0.1, "LDA": -0.1}, "r²SCAN+rVV10": {"anions'_mean_travel_against_the_cations_A": 1.177, "effective_charge_of_an_anion_over_that_travel_e": -2.96, "images": {"charge_switched_uC_per_cm2": [0.0, 7.1, 16.8, 30.5, 50.7, 80.8, 121.6, 162.8, 192.7, 213.0, 226.5, 236.2, 243.2], "energy_meV_per_formula_unit": [0.0, 15.3, 55.7, 113.9, 181.4, 240.2, 262.7, 239.7, 180.8, 113.0, 55.4, 15.1, -0.1], "largest_force_left_eV_per_A": 0.03}}, "top": {"r²SCAN+rVV10": {"a_A": 3.41, "c_A": 4.365, "c_over_a": 1.28, "mean_u": 0.5, "least_and_most_buckling_of_a_column_A": [0.0, 0.0], "volume_per_cation_site_A3": 21.98, "by_element": {"Al": {"coordination": 4.3, "bond_A": 1.974, "bader_charge_e": 2.5}, "Y": {"coordination": 4.8, "bond_A": 2.183, "bader_charge_e": 1.96}, "N": {"coordination": 4.2, "bond_A": 1.995, "bader_charge_e": -2.41}}}, "gap_eV": {"r²SCAN+rVV10": 2.52, "HSE06": 3.24}}}}, "lowest_free_path_found": {"search": "PET-MAD relaxed 10 paths, towards 1 reversed state. The one that was kept, by its r²SCAN+rVV10 top, began as the route by the layered hexagonal structure, taken by single columns. It has 20 high summits in PET-MAD, of which r²SCAN+rVV10 refined 1.", "barrier_meV_per_formula_unit": {"r²SCAN+rVV10": 71.6, "r²SCAN": 68.1, "PBEsol": 70.5, "LDA": 73.6, "HSE06": 67.5, "r²SCAN+rVV10 in VASP": 71.9}, "r²SCAN+rVV10": {"barrier_eV_per_cell": 3.44, "barrier_over_the_lowest_uniform_one": 0.27, "columns_at_the_top": {"under a fifth of the way": 8, "on their way": 1, "over four fifths of the way": 15}}, "top": {"r²SCAN+rVV10": {"a_A": 3.229, "c_A": 5.173, "c_over_a": 1.602, "mean_u": 0.5417, "least_and_most_buckling_of_a_column_A": [-0.73, 0.74], "volume_per_cation_site_A3": 23.36, "by_element": {"Al": {"coordination": 3.9, "bond_A": 1.906, "bader_charge_e": 2.49}, "Y": {"coordination": 3.9, "bond_A": 2.188, "bader_charge_e": 1.96}, "N": {"coordination": 3.6, "bond_A": 1.922, "bader_charge_e": -2.4}}}, "gap_eV": {"r²SCAN+rVV10": 3.2, "HSE06": 3.97}}}, "changes": {"from": "AlN with Y on 16.7% of the cation sites, stress-free", "the barrier to uniform reversal by the layered hexagonal structure, in meV per formula unit": {"r²SCAN+rVV10": 25.8, "r²SCAN": 26.1, "PBEsol": 23.0, "LDA": 24.7, "HSE06": 23.0, "methods_agree_on_the_sign": "yes"}, "the barrier on the lowest free path found, in meV per formula unit": {"r²SCAN+rVV10": 8.9, "r²SCAN": 8.1, "PBEsol": 9.7, "LDA": 10.5, "HSE06": 8.3, "methods_agree_on_the_sign": "yes"}, "the polarisation that reverses by the layered hexagonal structure, in μC/cm²": {"r²SCAN+rVV10": 1.6, "r²SCAN": 1.5, "PBEsol": 1.4, "LDA": 1.5, "methods_agree_on_the_sign": "yes"}}, "r²SCAN+rVV10_structure_at_the_top_by_the_layered_hexagonal_structure": {"cell_A": [[10.23, 0.0, 0.0], [0.0, 11.813, 0.0], [0.0, 0.0, 8.73]], "fractional_positions": {"Al": "0.9989 0.0185 0.9712; 0.1549 0.2562 0.9711; 0.9965 0.1721 0.2280; 0.1577 0.4156 0.2132; 0.9947 0.0111 0.4711; 0.1549 0.2558 0.4712; 0.9965 0.1721 0.7143; 0.1577 0.4157 0.7291; 0.9939 0.4900 0.9712; 0.9925 0.6559 0.2272; 0.1584 0.9274 0.2240; 0.9871 0.4917 0.4711; 0.9925 0.6559 0.7150; 0.1584 0.9274 0.7182; 0.3265 0.1808 0.2258; 0.5077 0.4198 0.2225; 0.5060 0.2550 0.4712; 0.3264 0.1808 0.7165; 0.5078 0.4198 0.7198; 0.3340 0.4969 0.9712; 0.5037 0.7324 0.9711; 0.3406 0.6631 0.2179; 0.5093 0.9043 0.2279; 0.5112 0.7425 0.4712; 0.3406 0.6631 0.7245; 0.5092 0.9042 0.7144; 0.8400 0.2558 0.9712; 0.6722 0.1681 0.2377; 0.8313 0.4139 0.2235; 0.6738 0.9960 0.4712; 0.8334 0.2527 0.4712; 0.6723 0.1681 0.7047; 0.8313 0.4139 0.7188; 0.6701 0.4978 0.9712; 0.6662 0.6600 0.2298; 0.8406 0.9190 0.2374; 0.6751 0.4972 0.4712; 0.8290 0.7457 0.4711; 0.6662 0.6600 0.7125; 0.8406 0.9190 0.7050", "Y": "0.1643 0.7497 0.9711; 0.1614 0.7511 0.4711; 0.3379 0.0032 0.9712; 0.5043 0.2553 0.9711; 0.3450 0.0100 0.4712; 0.3309 0.4890 0.4712; 0.6726 0.0009 0.9712; 0.8290 0.7501 0.9712", "N": "0.9968 0.0096 0.2279; 0.1591 0.2534 0.2236; 0.9954 0.1717 0.4711; 0.1393 0.4111 0.4711; 0.9967 0.0096 0.7145; 0.1590 0.2534 0.7187; 0.9973 0.1773 0.9712; 0.1604 0.4168 0.9712; 0.9939 0.4942 0.2195; 0.1643 0.7495 0.2216; 0.9788 0.6496 0.4711; 0.1505 0.9346 0.4711; 0.9939 0.4942 0.7228; 0.1642 0.7494 0.7207; 0.9948 0.6427 0.9712; 0.1470 0.9342 0.9711; 0.3361 0.0030 0.2227; 0.5032 0.2516 0.2363; 0.3289 0.1981 0.4712; 0.5240 0.4120 0.4712; 0.3360 0.0030 0.7195; 0.5032 0.2516 0.7060; 0.3109 0.1853 0.9711; 0.5042 0.4342 0.9711; 0.3314 0.4946 0.2074; 0.5048 0.7418 0.2258; 0.3525 0.6706 0.4712; 0.5240 0.9011 0.4713; 0.3314 0.4946 0.7350; 0.5047 0.7418 0.7165; 0.3478 0.6548 0.9712; 0.5057 0.8860 0.9710; 0.6704 0.9992 0.2384; 0.8332 0.2518 0.2306; 0.6689 0.1644 0.4711; 0.8297 0.4132 0.4711; 0.6705 0.9992 0.7040; 0.8332 0.2518 0.7118; 0.6908 0.1784 0.9713; 0.8310 0.4139 0.9712; 0.6713 0.4981 0.2228; 0.8314 0.7500 0.2381; 0.6696 0.6589 0.4712; 0.8400 0.9165 0.4711; 0.6714 0.4981 0.7195; 0.8314 0.7500 0.7042; 0.6546 0.6513 0.9711; 0.8577 0.9287 0.9713"}}, "run_times": ["one route's r²SCAN+rVV10 relaxations and elastic bands in our DFT code, with starts and steps from PET-MAD (96 atoms): 559 s on 8 vCPUs (AMD EPYC 9755).", "a search for paths with PET-MAD, and its r²SCAN+rVV10 saddles in our DFT code, 2 runs (96 atoms): 2,797 to 6,260 s each on 16 vCPUs (AMD EPYC 9755).", "r²SCAN+rVV10 single points in our DFT code, with a search for lower electronic states and Bader charges (96 atoms): 632 s on 8 vCPUs (AMD EPYC 9755).", "the phases, bands and saddle relaxed again in r²SCAN, in our DFT code, with steps from PET-MAD (96 atoms): 320 s on 8 vCPUs (AMD EPYC 9755).", "r²SCAN single points in our DFT code, with a search for lower electronic states (96 atoms): 251 s on 8 vCPUs (AMD EPYC 9755).", "the phases, bands and saddle relaxed again in PBEsol, in our DFT code, with steps from PET-MAD (96 atoms): 330 s on 8 vCPUs (AMD EPYC 9755).", "PBEsol single points in our DFT code, with a search for lower electronic states (96 atoms): 58 s on 8 vCPUs (AMD EPYC 9755).", "the phases, bands and saddle relaxed again in LDA, in our DFT code, with steps from PET-MAD (96 atoms): 406 s on 8 vCPUs (AMD EPYC 9755).", "LDA single points in our DFT code, with a search for lower electronic states (96 atoms): 55 s on 8 vCPUs (AMD EPYC 9755).", "HSE06 single points in our DFT code, with a search for lower electronic states (96 atoms): 31 s on one H100.", "r²SCAN+rVV10 single points in our DFT code, with a search for lower electronic states and Berry phases (96 atoms): 440 s on 8 vCPUs (AMD EPYC 9755).", "r²SCAN single points in our DFT code, with a search for lower electronic states and Berry phases (96 atoms): 369 s on 8 vCPUs (AMD EPYC 9755).", "PBEsol single points in our DFT code, with a search for lower electronic states and Berry phases (96 atoms): 131 s on 8 vCPUs (AMD EPYC 9845).", "LDA single points in our DFT code, with a search for lower electronic states and Berry phases (96 atoms): 97 s on 8 vCPUs (AMD EPYC 9755)."]}